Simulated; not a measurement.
{"formula": "Ti2NiZn2", "space_group": "P4/nmm", "property": "orbital make-up of the electronic states", "method": {"name": "r²SCAN, with Löwdin's projections of the states", "program": "our DFT code", "known_error": "In our tests on 61 crystals, our DFT code and VASP agreed within 0.05 eV on a centre and 1 point on a share nine times in ten, but another choice of orbitals often changes a share by 10 to 60% of itself, and typically moves a centre by 0.1 eV, or by 0.3 for an early metal's d and 0.7 for a metal's p."}, "notes": ["Our DFT code projects the states on free atoms' orbitals, made orthogonal by Löwdin's method, and our own script averages over energy, so counts and shares are approximate.", "A shell's centre is the mean energy of the middle 80% of its filled states, over all its element's atoms, and its marks are the means around their 10% and 90% points. Its count includes its share of the bonds, so a formally empty shell has one too.", "In our tests against measurement (in arXiv:1505.05245 and arXiv:2007.11150), r²SCAN put the d states of Zn and Cd 1.6 to 3.2 eV too high.", "Energies are from the Fermi level, and states are counted down to −12 eV, or −17 for Ti 3d and Zn 3d. A shell may have gaps between its marks, so its centre is a mean and needn't be a level. Weight in a distant band can pull a mark far out, and the centre too.", "Densities of states are of both spins, and are converged to about 5%, except beside narrow peaks and in dips. Those at the Fermi level are averaged over about 0.1 eV, so beside a steep edge they take in its tail.", "The rest of the states lies in shells that aren't named, such as most elements' outer s, or in no orbital, as between the atoms. Most metals' empty p shells aren't projected on, so their neighbours' counts and shares take in part of that weight.", "The remaining notes are on the crystal's structure and ground state.", "r²SCAN can give a metal moments that are too large, or that the real one lacks, and can choose the wrong order."], "caution": "The crystal's structure or ground state is in some doubt; see the notes after the results.", "structure": {"origin_choice": 2, "cell": {"a": 2.938, "c": 16.453}, "sites": [["Ti", "2c", 0.25, 0.25, 0.0553], ["Ti", "2c", 0.25, 0.25, 0.6617], ["Ni", "2c", 0.25, 0.25, 0.8558], ["Zn", "2c", 0.25, 0.25, 0.2295], ["Zn", "2c", 0.25, 0.25, 0.4516]], "relaxed_in": "r²SCAN", "starting_structure": "a calculated one, made by putting other elements into a structure from the Materials Project or the Crystallography Open Database and relaxing it with the learned potential PET-OMat"}, "values": {"filled_shells": {"Ti 3d": {"electrons_per_atom": 3.1, "centre_eV": -1.54, "lower_mark_eV": -3.7, "upper_mark_eV": -0.3}, "Ni 3d": {"electrons_per_atom": 8.9, "centre_eV": -2.17, "lower_mark_eV": -3.2, "upper_mark_eV": -1.0}, "Zn 3d": {"electrons_per_atom": 9.9, "centre_eV": -7.48, "lower_mark_eV": -8.1, "upper_mark_eV": -7.1}}, "states_at_the_fermi_level_per_eV_per_atom": 0.54, "mean_states_per_eV_per_atom_in_ranges_from_the_fermi_level": {"−1.5 to 0 eV": 0.8, "−0.3 to 0 eV": 0.68, "0 to 0.3 eV": 0.5, "0 to 1.5 eV": 0.69}, "shares_at_the_fermi_level_percent": {"Ti 3d": 57, "Ni 3d": 16, "Zn 3d": 1, "the rest": 26}, "states_at_the_fermi_level_per_eV_per_atom_of_its_element": {"Ti 3d": 0.77, "Ni 3d": 0.44, "Zn 3d": 0.011}}, "ground_state": {"method": "r²SCAN", "program": "our DFT code", "energy_above_hull_meV_per_atom": 74, "magnetic_order": "antiferromagnetic", "kind_of_order_is_decided_in_this_method": false}, "notes_on_the_results": {"notes": ["Within 1.5 eV of the Fermi level the density of states, per eV and atom and averaged over about 0.1 eV, is highest (1.36) at +1.45 eV. Within 1.5 eV of the Fermi level it is lowest (0.47) at +0.95 eV.", "The remaining notes are on the crystal's structure and ground state.", "The magnetic order is undecided, since the lowest states are too close to rank with confidence."]}, "run_times": {"this_property": ["Our DFT code, r²SCAN single point with density of states (20 atoms, 432 k-points, 1,452-point k-mesh for the density of states, spin-polarised): 1.8 min on 16 vCPUs (AMD EPYC)."]}}